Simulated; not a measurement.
{"formula": "Ra3PbO4", "space_group": "C2/m", "property": "electric field gradients and quadrupole couplings", "method": {"name": "r²SCAN", "program": "dft", "known_error": "In our tests on 74 crystals, 83 quadrupole couplings of various elements lay typically 10% from the measured ones, and within 25% four times in five, though small ones can be far off."}, "notes": ["The gradients are for atoms at rest. Vzz is the tensor's principal value of largest size. A coupling is the size of eQVzz/h, for the isotope's tabulated quadrupole moment Q (Stone, IAEA, INDC(NDS)-0833, 2021). A site's number counts its element's sites in the structure's order.", "Spin–orbit coupling is left out, which can move the gradients at and beside Pb. In our tests it moved some heavy elements' by next to nothing, and Bi's in Bi₂Se₃ by over half.", "The remaining notes are on the crystal's structure and ground state.", "Nearly all the compounds of Ra from which the hull is built are copies of like elements' compounds, so a missing competing phase is likelier than usual.", "The gap in r²SCAN is typically 20 to 30% too narrow, by our tests."], "caution": "Some of these results are doubtful; see the notes after them.", "values": {"sites": {"Ra1": {"Vzz_1e21_V_per_m2": 19.7, "asymmetry": 0.11}, "Ra2": {"Vzz_1e21_V_per_m2": 15.0, "asymmetry": 0.8}, "Ra3": {"Vzz_1e21_V_per_m2": -3.04, "asymmetry": 0.79}, "Pb": {"Vzz_1e21_V_per_m2": -37.0, "asymmetry": 0.88}, "O1": {"Vzz_1e21_V_per_m2": -0.34, "asymmetry": 0.39, "Vzz_axis": "at 18° to its shortest bond (to Ra)", "isotope": "17O", "quadrupole_coupling_size_MHz": 0.209, "highest_NQR_line_MHz": 0.061}, "O2": {"Vzz_1e21_V_per_m2": 4.67, "asymmetry": 0.07, "Vzz_axis": "along c (towards a neighbouring Pb)", "isotope": "17O", "quadrupole_coupling_size_MHz": 2.89, "highest_NQR_line_MHz": 0.866}, "O3": {"Vzz_1e21_V_per_m2": 5.9, "asymmetry": 0.06, "Vzz_axis": "towards a neighbouring Pb", "isotope": "17O", "quadrupole_coupling_size_MHz": 3.65, "highest_NQR_line_MHz": 1.09}}}, "structure": {"cell": {"a": 7.943, "b": 8.063, "c": 11.336, "beta": 89.97}, "sites": [["Ra", "4g", 0, 0.2477, 0], ["Ra", "4h", 0, 0.25, 0.5], ["Ra", "4i", 0.2492, 0, 0.2541], ["Pb", "4i", 0.2363, 0, 0.7334], ["O", "4i", 0.2442, 0, 0.0303], ["O", "4i", 0.244, 0, 0.5223], ["O", "8j", 0.0482, 0.1997, 0.7412]], "relaxed_in": "r²SCAN", "starting_structure": "a guess, made by putting other elements into another crystal's structure, with its cell estimated from like compounds, by learned potentials and a fit to DFT's volumes"}, "ground_state": {"method": "r²SCAN", "program": "dft", "energy_above_hull_meV_per_atom": 0, "magnetic_order": "none"}, "notes_on_the_results": {"notes": ["By Löwdin's projections, O1's p orbital along the axis of Vzz holds 1.67 electrons, and the two across it 1.67 each on average; O2's p orbital along the axis of Vzz holds 1.58 electrons, and the two across it 1.71 each on average; O3's p orbital along the axis of Vzz holds 1.55 electrons, and the two across it 1.72 each on average. These counts move charge from anions to cations, so they compare only between sites with like neighbours, and to about 0.03 electron. In our tests an imbalance of under 0.2 electron followed the gradient poorly.", "We haven't compared a gradient at Ra1, Ra2, Ra3 and Pb with measurement, so the known error doesn't cover it.", "Where the asymmetry is near 1, Vzz's sign and axis say little."]}, "run_times": {"this_property": ["r²SCAN single point with electric field gradients (16 atoms, 100 k-points): 16 s on 16 vCPUs (Intel Xeon).", "r²SCAN single point (16 atoms, 100 k-points): 18 s on 16 vCPUs (Intel Xeon).", "Together these used 9.1 vCPU-minutes."]}}